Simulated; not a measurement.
{"formula": "GaAlN2", "space_group": "P3m1", "property": "self-trapping of a carrier as a small polaron", "of": {"carrier": "hole"}, "method": {"name": "r²SCAN supercell at one k-point, searched from several distortions in PBEsol, with the carrier's self-interaction avoided by taking its energy from an orbital of the distorted, neutral cell and its forces from a run with a twentieth of it, and corrected for the cell's size", "program": "VASP 6.6.1, with our DFT code for the permittivities, and pydefect 0.10.1 for the correction", "known_error": "In 34 cases in oxides and halides, of which only three were free holes, it agreed with measurement on whether a carrier traps itself."}, "notes": ["A starting distortion around a single atom was calculated for N, and for no other element.", "The remaining notes are on the crystal's structure and ground state.", "The gap in r²SCAN is typically 20 to 30% too narrow, by our tests."], "structure": {"cell": {"a": 3.143, "c": 5.093}, "sites": [["Ga", "1a", 0, 0, 0], ["Al", "1b", "1/3", "2/3", 0.498], ["N", "1a", 0, 0, 0.3851], ["N", "1b", "1/3", "2/3", 0.8698]], "relaxed_in": "r²SCAN", "starting_structure": "a calculated one from the Materials Project"}, "values": {"trapping_energy_eV": 0.0}, "ground_state": {"method": "r²SCAN", "program": "our DFT code", "energy_above_hull_meV_per_atom": 8, "magnetic_order": "none"}, "notes_on_the_results": {"notes": ["The supercell has 64 atoms, and its images lie 9.8 Å apart. In that cell, at one mean-value k-point, away from Γ, VASP relaxed two starting distortions with PBEsol, in which none bound the hole, and then the likeliest that hadn't stayed localised with r²SCAN. In r²SCAN, at that k-point, the undistorted cell's highest filled orbital is 77% on N and 23% on Ga, counting only what lies within spheres about the atoms.", "No self-trapped hole was found. Held on a single N (one with 3 Al and 1 Ga neighbours), it costs 0.6 eV more than a free one in PBEsol. From the likeliest other starting structure it spread too far to count as localised in both functionals, even when the forces that it exerts on the atoms were artificially increased. So the trapping energy is given as 0. A large polaron, wider than the cell, isn't ruled out."]}, "run_times": {"this_property": ["Our DFT code, r²SCAN single point (4 atoms, 243 k-points): 3 s on 4 vCPUs (AMD EPYC 9R45).", "Our DFT code, r²SCAN DFPT Γ-point phonons, permittivity and Born charges with their ground state (4 atoms, 243 k-points, further k-points of its own for the field's response): 25 s on 4 vCPUs (Intel Xeon Platinum 8259CL).", "pydefect, finite-size charge corrections, 2 runs: 2 s each on 4 vCPUs."]}}